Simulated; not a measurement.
{"formula": "C13H21BrMgO", "space_group": "P-1", "property": "electric field gradients and quadrupole couplings", "method": {"name": "r²SCAN+rVV10", "program": "dft", "known_error": "In our tests on 74 crystals, 83 quadrupole couplings of various elements lay typically 10% from the measured ones, and within 25% four times in five, though small ones can be far off."}, "notes": ["The gradients are for atoms at rest. Vzz is the tensor's principal value of largest size. A coupling is the size of eQVzz/h, for the isotope's tabulated quadrupole moment Q (Stone, IAEA, INDC(NDS)-0833, 2021). A site's number counts its element's sites in the structure's order.", "Our tests had no ²H. Where water or a CH₃, NH₃ or NH₄ group turns, a measured coupling is an average, and can be far smaller.", "The remaining notes are on the crystal's structure and ground state.", "In a crystal of molecules, the gap in r²SCAN+rVV10 was typically 35 to 45% narrower than by G₀W₀ in our tests."], "caution": "The crystal's structure or ground state is in some doubt; see the notes after the results.", "structure": {"cell": {"a": 7.532, "b": 8.438, "c": 12.224, "alpha": 86.28, "beta": 81.87, "gamma": 63.23}, "sites": [["Mg", "2i", 0.0626, 0.4224, 0.3604], ["H", "2i", -0.0004, 0.5504, 0.0975], ["H", "2i", 0.0474, 0.701, 0.8408], ["H", "2i", 0.0642, 0.9765, 0.7573], ["H", "2i", 0.0709, 0.0959, 0.3164], ["H", "2i", 0.0984, 0.649, 0.1785], ["H", "2i", 0.1784, 0.863, 0.6314], ["H", "2i", 0.1779, 0.6206, 0.0349], ["H", "2i", 0.1975, 0.8791, 0.0934], ["H", "2i", 0.1024, 0.0749, 0.0128], ["H", "2i", 0.2975, 0.6683, 0.7996], ["H", "2i", 0.2649, 0.0864, 0.8301], ["H", "2i", 0.2962, 1.0327, 0.0933], ["H", "2i", 0.3786, 0.3767, 0.5832], ["H", "2i", 0.3653, 0.0069, 0.3859], ["H", "2i", 0.3263, 0.748, 0.3162], ["H", "2i", 0.4396, 0.5495, 0.6101], ["H", "2i", 0.3711, 0.0809, 0.6414], ["H", "2i", 0.4684, 0.2469, 0.772], ["H", "2i", 0.4469, 0.3598, 0.9628], ["H", "2i", 0.4856, 0.1276, 0.4224], ["H", "2i", 0.5497, 0.411, 0.789], ["C", "2i", 0.0775, 0.8695, 0.7063], ["C", "2i", 0.1555, 0.6976, 0.7703], ["C", "2i", 0.1369, 0.5586, 0.109], ["C", "2i", 0.2382, 0.9706, 0.0412], ["C", "2i", 0.308, 0.2995, 0.2357], ["C", "2i", 0.3043, 0.3784, 0.1301], ["C", "2i", 0.389, 0.4534, 0.6486], ["C", "2i", 0.3862, 0.9551, 0.8416], ["C", "2i", 0.3917, 0.8758, 0.9455], ["C", "2i", 0.4528, 0.2933, 0.0423], ["C", "2i", 0.4692, 0.1308, 0.2475], ["C", "2i", 0.489, 0.0406, 0.3586], ["C", "2i", 0.5271, 0.334, 0.7289], ["O", "2i", 0.1856, 0.5497, 0.702], ["Br", "2i", 0.0053, 0.2868, 0.5511]], "relaxed_in": "r²SCAN+rVV10", "starting_structure": "a measured one from the Crystallography Open Database"}, "values": {"sites": {"Mg": {"Vzz_1e21_V_per_m2": -3.73, "asymmetry": 0.52, "isotope": "25Mg", "quadrupole_coupling_size_MHz": 17.9, "highest_NQR_line_MHz": 5.14}, "H1": {"Vzz_1e21_V_per_m2": 2.76, "asymmetry": 0.02, "isotope": "2H", "quadrupole_coupling_size_MHz": 0.191, "highest_NQR_line_MHz": 0.144}, "H2": {"Vzz_1e21_V_per_m2": 2.69, "asymmetry": 0.09, "isotope": "2H", "quadrupole_coupling_size_MHz": 0.186, "highest_NQR_line_MHz": 0.144}, "H3": {"Vzz_1e21_V_per_m2": 2.84, "asymmetry": 0.02, "isotope": "2H", "quadrupole_coupling_size_MHz": 0.196, "highest_NQR_line_MHz": 0.148}, "H4": {"Vzz_1e21_V_per_m2": 2.79, "asymmetry": 0.04, "isotope": "2H", "quadrupole_coupling_size_MHz": 0.193, "highest_NQR_line_MHz": 0.146}, "H5": {"Vzz_1e21_V_per_m2": 2.76, "asymmetry": 0.03, "isotope": "2H", "quadrupole_coupling_size_MHz": 0.191, "highest_NQR_line_MHz": 0.144}, "H6": {"Vzz_1e21_V_per_m2": 2.82, "asymmetry": 0.03, "isotope": "2H", "quadrupole_coupling_size_MHz": 0.195, "highest_NQR_line_MHz": 0.148}, "H7": {"Vzz_1e21_V_per_m2": 2.78, "asymmetry": 0.03, "isotope": "2H", "quadrupole_coupling_size_MHz": 0.192, "highest_NQR_line_MHz": 0.146}, "H8": {"Vzz_1e21_V_per_m2": 2.83, "asymmetry": 0.04, "isotope": "2H", "quadrupole_coupling_size_MHz": 0.195, "highest_NQR_line_MHz": 0.148}, "H9": {"Vzz_1e21_V_per_m2": 2.82, "asymmetry": 0.04, "isotope": "2H", "quadrupole_coupling_size_MHz": 0.195, "highest_NQR_line_MHz": 0.148}, "H10": {"Vzz_1e21_V_per_m2": 2.64, "asymmetry": 0.09, "isotope": "2H", "quadrupole_coupling_size_MHz": 0.182, "highest_NQR_line_MHz": 0.141}, "H11": {"Vzz_1e21_V_per_m2": 2.85, "asymmetry": 0.07, "isotope": "2H", "quadrupole_coupling_size_MHz": 0.197, "highest_NQR_line_MHz": 0.151}, "H12": {"Vzz_1e21_V_per_m2": 2.72, "asymmetry": 0.02, "isotope": "2H", "quadrupole_coupling_size_MHz": 0.188, "highest_NQR_line_MHz": 0.142}, "H13": {"Vzz_1e21_V_per_m2": 2.68, "asymmetry": 0.1, "isotope": "2H", "quadrupole_coupling_size_MHz": 0.185, "highest_NQR_line_MHz": 0.143}, "H14": {"Vzz_1e21_V_per_m2": 2.79, "asymmetry": 0.03, "isotope": "2H", "quadrupole_coupling_size_MHz": 0.193, "highest_NQR_line_MHz": 0.146}, "H15": {"Vzz_1e21_V_per_m2": 2.79, "asymmetry": 0.03, "isotope": "2H", "quadrupole_coupling_size_MHz": 0.193, "highest_NQR_line_MHz": 0.146}, "H16": {"Vzz_1e21_V_per_m2": 2.66, "asymmetry": 0.08, "isotope": "2H", "quadrupole_coupling_size_MHz": 0.184, "highest_NQR_line_MHz": 0.141}, "H17": {"Vzz_1e21_V_per_m2": 2.8, "asymmetry": 0.03, "isotope": "2H", "quadrupole_coupling_size_MHz": 0.193, "highest_NQR_line_MHz": 0.146}, "H18": {"Vzz_1e21_V_per_m2": 2.78, "asymmetry": 0.03, "isotope": "2H", "quadrupole_coupling_size_MHz": 0.192, "highest_NQR_line_MHz": 0.146}, "H19": {"Vzz_1e21_V_per_m2": 2.88, "asymmetry": 0.08, "isotope": "2H", "quadrupole_coupling_size_MHz": 0.199, "highest_NQR_line_MHz": 0.154}, "H20": {"Vzz_1e21_V_per_m2": 2.81, "asymmetry": 0.02, "isotope": "2H", "quadrupole_coupling_size_MHz": 0.194, "highest_NQR_line_MHz": 0.147}, "H21": {"Vzz_1e21_V_per_m2": 2.78, "asymmetry": 0.03, "isotope": "2H", "quadrupole_coupling_size_MHz": 0.192, "highest_NQR_line_MHz": 0.145}, "C1": {"Vzz_1e21_V_per_m2": 0.59, "asymmetry": 0.28}, "C2": {"Vzz_1e21_V_per_m2": 5.07, "asymmetry": 0.17}, "C3": {"Vzz_1e21_V_per_m2": 0.27, "asymmetry": 0.74}, "C4": {"Vzz_1e21_V_per_m2": 0.64, "asymmetry": 0.49}, "C5": {"Vzz_1e21_V_per_m2": 4.02, "asymmetry": 0.75}, "C6": {"Vzz_1e21_V_per_m2": 3.0, "asymmetry": 0.51}, "C7": {"Vzz_1e21_V_per_m2": 4.7, "asymmetry": 0.06}, "C8": {"Vzz_1e21_V_per_m2": 2.08, "asymmetry": 0.58}, "C9": {"Vzz_1e21_V_per_m2": 3.01, "asymmetry": 0.37}, "C10": {"Vzz_1e21_V_per_m2": 2.22, "asymmetry": 0.42}, "C11": {"Vzz_1e21_V_per_m2": 3.05, "asymmetry": 0.46}, "C12": {"Vzz_1e21_V_per_m2": -0.38, "asymmetry": 0.32}, "C13": {"Vzz_1e21_V_per_m2": 0.77, "asymmetry": 0.17}, "O": {"Vzz_1e21_V_per_m2": -18.5, "asymmetry": 0.79, "isotope": "17O", "quadrupole_coupling_size_MHz": 11.4, "highest_NQR_line_MHz": 3.14}, "Br": {"Vzz_1e21_V_per_m2": -10.1, "asymmetry": 0.26, "Vzz_axis": "at 85° to its shortest bond (to Mg)", "isotope": "79Br", "quadrupole_coupling_size_MHz": 75.8, "highest_NQR_line_MHz": 38.3}}}, "ground_state": {"method": "r²SCAN+rVV10", "program": "dft", "energy_above_hull_meV_per_atom": 152, "magnetic_order": "none"}, "notes_on_the_results": {"notes": ["By Löwdin's projections, Br's p orbital along the axis of Vzz holds 1.96 electrons, and the two across it 1.88 each on average. These counts move charge from anions to cations, so they compare only between sites with like neighbours, and to about 0.03 electron. In our tests an imbalance of under 0.2 electron followed the gradient poorly.", "The remaining notes are on the crystal's structure and ground state.", "The crystal's relaxation moved far from the starting structure.", "Its volume ends 9% smaller than in the measured structure from which it began. The calculation leaves out thermal and zero-point expansion."]}, "run_times": {"this_property": ["r²SCAN+rVV10 single point with electric field gradients (74 atoms, 75 k-points): 45 s on 16 vCPUs (Intel Xeon).", "r²SCAN+rVV10 single point (74 atoms, 75 k-points): 68 s on 16 vCPUs (Intel Xeon).", "Together these used 30 vCPU-minutes."]}}